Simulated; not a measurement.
{"formula": "As2Te3", "space_group": "C2/m", "property": "quasiparticle band gap", "method": {"name": "G₀W₀ from r²SCAN, without phonons or spin–orbit coupling, but for the values that name the coupling", "program": "dft", "known_error": "In our tests on 16 semiconductors with heavy atoms, none an oxide, G₀W₀ from r²SCAN missed the measured band gap by 0.2 eV on average without spin–orbit coupling, and by 0.13 with it."}, "notes": ["For the gap with spin–orbit coupling, each band edge is moved as the coupling moves it in r²SCAN.", "The DFT code gives the quasiparticle levels, and our own scripts extrapolate them in plane waves and k-points and interpolate them onto a denser mesh of k-points.", "Coordinates of k are in the reciprocal axes of the conventional cell."], "structure": {"cell": {"a": 14.624, "b": 4.022, "c": 9.994, "beta": 94.77}, "sites": [["As", "4i", 0.1179, 0, 0.4386], ["As", "4i", 0.295, 0, 0.8586], ["Te", "4i", 0.1284, 0, 0.9681], ["Te", "4i", 0.2787, 0, 0.336], ["Te", "4i", 0.465, 0, 0.712]], "relaxed_in": "r²SCAN+rVV10", "starting_structure": "a measured one from the Crystallography Open Database"}, "values": {"band_gap_eV": 0.75, "gap_type": "indirect", "valence_top_at": "near k = (1, 0.19, 0)", "conduction_bottom_at": "zone-boundary point k = (1, 0, −0.5)", "least_direct_gap_eV": 0.84, "least_direct_gap_at": "near k = (0.03, 0, 0.31)", "numerical_error_eV": 0.07, "quasiparticle_weight_at_valence_top": 0.75, "quasiparticle_weight_at_conduction_bottom": 0.76, "gap_between_the_same_states_in_r²SCAN_eV": 0.53, "gap_between_the_same_states_with_bare_exchange_eV": 4.3, "band_gap_with_spin_orbit_eV": 0.62, "valence_top_with_spin_orbit_at": "near k = (0.42, 0, −0.44)", "least_direct_gap_with_spin_orbit_eV": 0.69}, "measured": ["The measured band gap is 0.43 eV, at an unstated temperature, taken here to be of the form with space group C2/m (quoted by Vaney et al., RSC Advances, 2016).", "A measured gap includes the effects of vibrations and of spin–orbit coupling, which usually narrow it, and an optical one is lower again by the exciton's binding. Where the gap is indirect, a value that isn't said to be direct or indirect may be the lowest direct gap.", "Measured: band gap 1.0 eV (298 K).", "Measured: band gap 1.0 eV (monoclinic, 0 K)."], "ground_state": {"method": "r²SCAN+rVV10", "program": "dft", "energy_above_hull_meV_per_atom": 0, "band_gap_eV": 0.53, "band_gap_with_spin_orbit_eV": 0.39, "magnetic_order": "none"}, "notes_on_the_results": {"notes": ["G₀W₀ starts from r²SCAN without rVV10, whose gap on this structure is 0.53 eV.", "On 24 k-points, with the screening and the empty bands cut off at 100 eV, G₀W₀'s gap is an unconverged 0.70 eV. Extrapolating the mesh, from 10 and 24 points, changes that by +0.03 eV. Extrapolating the basis, by runs with harder PAW files and cutoffs of up to 260 eV on a coarser mesh, and by a remainder that is fitted to higher cutoffs in small cells, changes it by +0.01 eV. An edge lies between the mesh's points, where the correction is interpolated. The numerical error is about ±0.07 eV, mostly from the basis."]}, "run_times": {"this_property": ["G₀W₀@r²SCAN quasiparticle energies with their ground state, 4 runs (10 atoms): from 11 s (3 k-points, 743 bands, 100 eV screening cutoff) to 37 s (3 k-points, 1,488 bands, 165 eV screening cutoff) on 4 vCPUs (AMD EPYC), summing to 96 s.", "G₀W₀@r²SCAN quasiparticle energies with their ground state, 2 runs (10 atoms): 16 s (24 k-points, 743 bands, 100 eV screening cutoff) and 42 s (3 k-points, 2,867 bands, 260 eV screening cutoff) on 16 vCPUs (AMD EPYC).", "r²SCAN+rVV10 single point with band energies (10 atoms, 96 k-points, bands at 9 k-points): 3 s on one H100 GPU.", "r²SCAN+rVV10 single point with band energies (10 atoms, 96 k-points, bands at 3 k-points): 6 s on 16 vCPUs (Intel Xeon).", "r²SCAN single point, 2 runs (10 atoms): 6 s (40 k-points) and 16 s (120 k-points) on 4 vCPUs.", "r²SCAN single point with band energies, 2 runs (10 atoms, 96 k-points): 3 s (bands at 26 k-points) and 3 s (bands at 141 k-points) on one H100 GPU.", "r²SCAN single point with band energies, 2 runs (10 atoms, 96 k-points): 7 s (bands at 86 k-points) and 7 s (bands at 70 k-points) on 16 vCPUs (AMD EPYC).", "r²SCAN single point with band energies (10 atoms, 96 k-points, bands at 3 k-points): 20 s on 4 vCPUs (Intel Xeon Platinum 8259CL).", "r²SCAN+SOC single point with band energies (10 atoms, 60 k-points, with a search for the band edges over many further k-points): 39 s on 16 vCPUs (Intel Xeon).", "Together these used 40 vCPU-minutes and 9 s of an H100."]}}